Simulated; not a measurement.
{"formula": "Ti2V4Al3C3", "space_group": "C2/c", "property": "electric field gradients and quadrupole couplings", "method": {"name": "r²SCAN", "program": "dft", "known_error": "In our tests on 74 crystals, 83 quadrupole couplings of various elements lay typically 10% from the measured ones, and within 25% four times in five, though small ones can be far off."}, "notes": ["The gradients are for atoms at rest. Vzz is the tensor's principal value of largest size. A coupling is the size of eQVzz/h, for the isotope's tabulated quadrupole moment Q (Stone, IAEA, INDC(NDS)-0833, 2021). A site's number counts its element's sites in the structure's order."], "structure": {"cell": {"a": 8.804, "b": 5.082, "c": 13.621, "beta": 102.54}, "sites": [["Ti", "8f", 0.0508, 0.0821, 0.9075], ["V", "8f", 0.1109, 0.4131, 0.0824], ["V", "8f", 0.2241, 0.4183, 0.4176], ["Al", "4e", 0, 0.5538, 0.25], ["Al", "8f", 0.1816, 0.0976, 0.2509], ["C", "4c", 0.25, 0.25, 0], ["C", "8f", 0.0849, 0.2548, 0.4999]], "relaxed_in": "r²SCAN", "starting_structure": "a calculated one from the Open Quantum Materials Database"}, "values": {"sites": {"Ti": {"Vzz_1e21_V_per_m2": 1.78, "asymmetry": 0.39, "isotope": "49Ti", "quadrupole_coupling_size_MHz": 10.6, "highest_NQR_line_MHz": 2.24}, "V1": {"Vzz_1e21_V_per_m2": 1.46, "asymmetry": 0.6, "isotope": "51V", "quadrupole_coupling_size_MHz": 1.83, "highest_NQR_line_MHz": 0.378}, "V2": {"Vzz_1e21_V_per_m2": 1.47, "asymmetry": 0.65, "isotope": "51V", "quadrupole_coupling_size_MHz": 1.85, "highest_NQR_line_MHz": 0.379}, "Al1": {"Vzz_1e21_V_per_m2": -3.55, "asymmetry": 0.33, "Vzz_axis": "at 36° to its shortest bond (to V)", "isotope": "27Al", "quadrupole_coupling_size_MHz": 12.6, "highest_NQR_line_MHz": 3.7}, "Al2": {"Vzz_1e21_V_per_m2": -3.59, "asymmetry": 0.34, "Vzz_axis": "at 36° to its shortest bond (to V)", "isotope": "27Al", "quadrupole_coupling_size_MHz": 12.7, "highest_NQR_line_MHz": 3.73}, "C1": {"Vzz_1e21_V_per_m2": 0.28, "asymmetry": 0.65}, "C2": {"Vzz_1e21_V_per_m2": 0.27, "asymmetry": 0.44}}}, "ground_state": {"method": "r²SCAN", "program": "dft", "energy_above_hull_meV_per_atom": 0, "magnetic_order": "none"}, "notes_on_the_results": {"notes": ["By Löwdin's projections, Al1's p orbital along the axis of Vzz holds 1.01 electrons, and the two across it 0.71 each on average; Al2's p orbital along the axis of Vzz holds 1.01 electrons, and the two across it 0.71 each on average. These counts move charge from anions to cations, so they compare only between sites with like neighbours, and to about 0.03 electron. In our tests such counts followed large changes of a gradient, but not always those of about 10%.", "At Ti, V1, V2, C1 and C2, a coarser mesh of k-points may change the gradient by up to a quarter, or by 0.04 × 10²¹ V/m² where it is small."]}, "run_times": {"this_property": ["r²SCAN single point with electric field gradients, 2 runs (24 atoms): 18 s (300 k-points) and 23 s (676 k-points) on 16 vCPUs (AMD EPYC).", "r²SCAN single point (24 atoms, 300 k-points): 28 s on 16 vCPUs (AMD EPYC).", "Together these used 18 vCPU-minutes."]}}